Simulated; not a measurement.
{"formula": "C21H15ClO", "space_group": "Cc", "property": "electric field gradients and quadrupole couplings", "method": {"name": "r²SCAN+rVV10", "program": "dft", "known_error": "In our tests on 74 crystals, 83 quadrupole couplings of various elements lay typically 10% from the measured ones, and within 25% four times in five, though small ones can be far off."}, "notes": ["The gradients are for atoms at rest. Vzz is the tensor's principal value of largest size. A coupling is the size of eQVzz/h, for the isotope's tabulated quadrupole moment Q (Stone, IAEA, INDC(NDS)-0833, 2021). A site's number counts its element's sites in the structure's order.", "Our tests had no ²H. Where water or a CH₃, NH₃ or NH₄ group turns, a measured coupling is an average, and can be far smaller.", "The remaining notes are on the crystal's structure and ground state.", "In a crystal of molecules, the gap in r²SCAN+rVV10 was typically 35 to 45% narrower than by G₀W₀ in our tests."], "structure": {"cell": {"a": 36.501, "b": 6.982, "c": 5.894, "beta": 92.64}, "sites": [["C", "4a", 0, 0.1625, 0], ["C", "4a", 0.0137, 0.334, 0.5881], ["C", "4a", 0.0354, 0.1679, 0.9238], ["C", "4a", 0.0431, 0.2515, 0.7148], ["C", "4a", 0.0806, 0.2524, 0.6304], ["C", "4a", 0.0876, 0.326, 0.4153], ["C", "4a", 0.1108, 0.1798, 0.7605], ["C", "4a", 0.1226, 0.3291, 0.336], ["C", "4a", 0.1459, 0.1842, 0.6823], ["C", "4a", 0.1527, 0.2591, 0.4672], ["C", "4a", 0.1885, 0.2599, 0.3709], ["C", "4a", 0.2209, 0.2166, 0.4763], ["C", "4a", 0.2544, 0.2141, 0.3462], ["C", "4a", 0.2904, 0.2287, 0.4735], ["C", "4a", 0.2936, 0.307, 0.6914], ["C", "4a", 0.322, 0.1721, 0.3667], ["C", "4a", 0.3278, 0.332, 0.7998], ["C", "4a", 0.3564, 0.193, 0.4742], ["C", "4a", 0.3588, 0.2745, 0.6902], ["C", "4a", 0.4711, 0.2588, 0.3693], ["C", "4a", 0.4783, 0.1711, 0.1644], ["H", "4a", 0.0179, 0.4043, 0.4279], ["H", "4a", 0.0572, 0.1034, 0.0287], ["H", "4a", 0.0654, 0.3816, 0.3065], ["H", "4a", 0.107, 0.1182, 0.9262], ["H", "4a", 0.1271, 0.3874, 0.1689], ["H", "4a", 0.1683, 0.1258, 0.7882], ["H", "4a", 0.189, 0.299, 0.1921], ["H", "4a", 0.2233, 0.1825, 0.6559], ["H", "4a", 0.2696, 0.3507, 0.7793], ["H", "4a", 0.3192, 0.1107, 0.198], ["H", "4a", 0.3303, 0.395, 0.9675], ["H", "4a", 0.3809, 0.1473, 0.3925], ["H", "4a", 0.4435, 0.2655, 0.4281], ["H", "4a", 0.4563, 0.1047, 0.0626], ["H", "4a", 0.495, 0.4046, 0.6614], ["O", "4a", 0.2531, 0.2027, 0.1376], ["Cl", "4a", 0.4014, 0.3043, 0.8287]], "relaxed_in": "r²SCAN+rVV10", "starting_structure": "a measured one from the Crystallography Open Database"}, "values": {"sites": {"C1": {"Vzz_1e21_V_per_m2": 3.22, "asymmetry": 0.04}, "C2": {"Vzz_1e21_V_per_m2": 2.99, "asymmetry": 0.12}, "C3": {"Vzz_1e21_V_per_m2": 2.91, "asymmetry": 0.12}, "C4": {"Vzz_1e21_V_per_m2": 2.58, "asymmetry": 0.45}, "C5": {"Vzz_1e21_V_per_m2": 2.91, "asymmetry": 0.31}, "C6": {"Vzz_1e21_V_per_m2": 2.93, "asymmetry": 0.11}, "C7": {"Vzz_1e21_V_per_m2": 2.93, "asymmetry": 0.11}, "C8": {"Vzz_1e21_V_per_m2": 3.24, "asymmetry": 0.14}, "C9": {"Vzz_1e21_V_per_m2": 3.04, "asymmetry": 0.12}, "C10": {"Vzz_1e21_V_per_m2": 2.72, "asymmetry": 0.28}, "C11": {"Vzz_1e21_V_per_m2": 3.86, "asymmetry": 0.33}, "C12": {"Vzz_1e21_V_per_m2": 2.42, "asymmetry": 0.45}, "C13": {"Vzz_1e21_V_per_m2": 4.51, "asymmetry": 0.17}, "C14": {"Vzz_1e21_V_per_m2": 2.48, "asymmetry": 0.27}, "C15": {"Vzz_1e21_V_per_m2": 3.5, "asymmetry": 0.07}, "C16": {"Vzz_1e21_V_per_m2": 3.46, "asymmetry": 0.09}, "C17": {"Vzz_1e21_V_per_m2": 2.6, "asymmetry": 0.28}, "C18": {"Vzz_1e21_V_per_m2": 2.39, "asymmetry": 0.32}, "C19": {"Vzz_1e21_V_per_m2": -3.75, "asymmetry": 0.55}, "C20": {"Vzz_1e21_V_per_m2": 3.1, "asymmetry": 0.14}, "C21": {"Vzz_1e21_V_per_m2": 3.11, "asymmetry": 0.11}, "H1": {"Vzz_1e21_V_per_m2": 2.88, "asymmetry": 0.08, "isotope": "2H", "quadrupole_coupling_size_MHz": 0.199, "highest_NQR_line_MHz": 0.153}, "H2": {"Vzz_1e21_V_per_m2": 2.91, "asymmetry": 0.07, "isotope": "2H", "quadrupole_coupling_size_MHz": 0.201, "highest_NQR_line_MHz": 0.154}, "H3": {"Vzz_1e21_V_per_m2": 2.89, "asymmetry": 0.07, "isotope": "2H", "quadrupole_coupling_size_MHz": 0.2, "highest_NQR_line_MHz": 0.154}, "H4": {"Vzz_1e21_V_per_m2": 2.87, "asymmetry": 0.07, "isotope": "2H", "quadrupole_coupling_size_MHz": 0.198, "highest_NQR_line_MHz": 0.152}, "H5": {"Vzz_1e21_V_per_m2": 2.82, "asymmetry": 0.06, "isotope": "2H", "quadrupole_coupling_size_MHz": 0.195, "highest_NQR_line_MHz": 0.149}, "H6": {"Vzz_1e21_V_per_m2": 2.84, "asymmetry": 0.06, "isotope": "2H", "quadrupole_coupling_size_MHz": 0.196, "highest_NQR_line_MHz": 0.15}, "H7": {"Vzz_1e21_V_per_m2": 2.76, "asymmetry": 0.04, "isotope": "2H", "quadrupole_coupling_size_MHz": 0.19, "highest_NQR_line_MHz": 0.145}, "H8": {"Vzz_1e21_V_per_m2": 2.83, "asymmetry": 0.08, "isotope": "2H", "quadrupole_coupling_size_MHz": 0.196, "highest_NQR_line_MHz": 0.151}, "H9": {"Vzz_1e21_V_per_m2": 2.85, "asymmetry": 0.07, "isotope": "2H", "quadrupole_coupling_size_MHz": 0.197, "highest_NQR_line_MHz": 0.151}, "H10": {"Vzz_1e21_V_per_m2": 2.83, "asymmetry": 0.04, "isotope": "2H", "quadrupole_coupling_size_MHz": 0.196, "highest_NQR_line_MHz": 0.149}, "H11": {"Vzz_1e21_V_per_m2": 2.86, "asymmetry": 0.06, "isotope": "2H", "quadrupole_coupling_size_MHz": 0.198, "highest_NQR_line_MHz": 0.151}, "H12": {"Vzz_1e21_V_per_m2": 2.9, "asymmetry": 0.07, "isotope": "2H", "quadrupole_coupling_size_MHz": 0.2, "highest_NQR_line_MHz": 0.154}, "H13": {"Vzz_1e21_V_per_m2": 2.9, "asymmetry": 0.06, "isotope": "2H", "quadrupole_coupling_size_MHz": 0.2, "highest_NQR_line_MHz": 0.153}, "H14": {"Vzz_1e21_V_per_m2": 2.89, "asymmetry": 0.05, "isotope": "2H", "quadrupole_coupling_size_MHz": 0.2, "highest_NQR_line_MHz": 0.152}, "H15": {"Vzz_1e21_V_per_m2": 2.84, "asymmetry": 0.06, "isotope": "2H", "quadrupole_coupling_size_MHz": 0.197, "highest_NQR_line_MHz": 0.15}, "O": {"Vzz_1e21_V_per_m2": -17.4, "asymmetry": 0.16, "isotope": "17O", "quadrupole_coupling_size_MHz": 10.8, "highest_NQR_line_MHz": 3.22}, "Cl": {"Vzz_1e21_V_per_m2": 34.3, "asymmetry": 0.14, "Vzz_axis": "towards a neighbouring C", "isotope": "35Cl", "quadrupole_coupling_size_MHz": 67.9, "highest_NQR_line_MHz": 34.0}}}, "ground_state": {"method": "r²SCAN+rVV10", "program": "dft", "energy_above_hull_meV_per_atom": 194, "magnetic_order": "none"}, "notes_on_the_results": {"notes": ["Among the atoms of Cl, Vzz lies along 2 different directions.", "By Löwdin's projections, Cl's p orbital along the axis of Vzz holds 1.28 electrons, and the two across it 1.94 each on average. These counts move charge from anions to cations, so they compare only between sites with like neighbours, and to about 0.03 electron. In our tests such counts followed large changes of a gradient, but not always those of about 10%.", "The remaining notes are on the crystal's structure and ground state.", "Its volume ends 7% smaller than in the measured structure from which it began. The calculation leaves out thermal and zero-point expansion."]}, "run_times": {"this_property": ["r²SCAN+rVV10 single point with electric field gradients (76 atoms, 63 k-points): 44 s on 16 vCPUs (AMD EPYC).", "r²SCAN+rVV10 single point (76 atoms, 63 k-points): 65 s on 16 vCPUs (AMD EPYC).", "Together these used 29 vCPU-minutes."]}}